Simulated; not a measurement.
{"formula": "C11H14N2O7S", "space_group": "P2_1", "property": "Bader charges", "method": {"name": "r²SCAN+rVV10, with Bader's analysis of the density", "program": "our DFT code", "known_error": "In our tests on over 100 crystals, our DFT code's and VASP's mean charges of an element differed by 0.01 e in the median, and by about 0.3 e at most, in perchlorates, where our DFT code's match a calculation with all the electrons."}, "notes": ["Sites are numbered by element in the order of the structure's list, and are given only where an element's atoms differ by 0.05 e or more.", "A Bader charge is not an oxidation state: in a salt it's usually smaller, and in an alloy it also counts how the atoms share the space.", "Our own script averages the atoms' charges, and gives any maximum of the density on a bond between two like atoms of a non-metal or metalloid to those atoms.", "The remaining notes are on the crystal's structure and ground state.", "In a crystal of molecules, the gap in r²SCAN+rVV10 was typically 35 to 45% narrower than by G₀W₀ in our tests."], "structure": {"cell": {"a": 5.155, "b": 7.095, "c": 17.092, "beta": 89.32}, "sites": [["C", "2a", -0.0087, 0, 0.2379], ["C", "2a", 0.0392, 0.207, 0.2238], ["C", "2a", 0.1942, 0.8288, 0.5342], ["C", "2a", 0.2033, 0.43, 0.0501], ["C", "2a", 0.2168, 0.4501, 0.3001], ["C", "2a", 0.2762, 0.6049, 0.0962], ["C", "2a", 0.3077, 0.2551, 0.1918], ["C", "2a", 0.3426, 0.4605, 0.2187], ["C", "2a", 0.3582, 0.6815, 0.562], ["C", "2a", 0.4289, 0.0501, 0.6173], ["C", "2a", 0.4519, 0.2239, 0.387], ["H", "2a", -0.005, 0.404, 0.0522], ["H", "2a", 0.054, 0.9231, 0.1855], ["H", "2a", 0.1119, 0.7612, 0.8145], ["H", "2a", 0.1085, 0.9496, 0.2868], ["H", "2a", 0.135, 0.5863, 0.3168], ["H", "2a", 0.1314, 0.1175, 0.5442], ["H", "2a", 0.1789, 0.7275, 0.072], ["H", "2a", 0.2692, 0.4407, 0.9893], ["H", "2a", 0.3057, 0.3734, 0.709], ["H", "2a", 0.3238, 0.5381, 0.5436], ["H", "2a", 0.3183, 0.1192, 0.3654], ["H", "2a", 0.4564, 0.1636, 0.2173], ["H", "2a", 0.4863, 0.6301, 0.0935], ["H", "2a", 0.4537, 1.005, 0.78], ["O", "2a", 0.0163, 0.8127, 0.4864], ["O", "2a", 0.0246, 0.3119, 0.2973], ["O", "2a", 0.192, 0.5885, 0.1757], ["O", "2a", 0.2367, 0.0604, 0.0611], ["O", "2a", 0.2773, 0.4722, 0.7475], ["O", "2a", 0.3632, 0.7498, 0.9233], ["O", "2a", 0.458, 0.2103, 0.6433], ["N", "2a", 0.2438, 0.0057, 0.5644], ["N", "2a", 0.4133, 0.4025, 0.3599], ["S", "2a", 0.3594, 0.2302, 0.089]], "relaxed_in": "r²SCAN+rVV10", "starting_structure": "a measured one from the Crystallography Open Database"}, "values": {"mean_charges_e": {"C": 0.58, "H": 0.17, "O": -1.24, "N": -1.32, "S": 2.61}, "charges_of_unlike_sites_e": {"C1": 0.54, "C2": 0.44, "C3": 1.41, "C4": -0.19, "C5": 0.89, "C6": 0.5, "C7": -0.21, "C8": 0.55, "C9": 0.06, "C10": 1.98, "C11": 0.41, "H1": 0.14, "H2": 0.06, "H3": 0.08, "H4": 0.02, "H5": 0.1, "H6": 0.55, "H7": 0.1, "H8": 0.12, "H9": 0.63, "H10": 0.13, "H11": 0.13, "H12": 0.16, "H13": 0.04, "H14": 0.06, "O1": -1.25, "O2": -1.1, "O3": -1.12, "O4": -1.38, "O5": -1.19, "O6": -1.39, "O7": -1.26, "N1": -1.35, "N2": -1.29}, "mean_basin_volumes_Å3": {"C": 7.2, "H": 5.4, "O": 16.8, "N": 12.0, "S": 6.7}}, "ground_state": {"method": "r²SCAN+rVV10", "program": "our DFT code", "energy_above_hull_meV_per_atom": 240, "magnetic_order": "none"}, "notes_on_the_results": {"notes": ["The basins leave out 3% of the cell, where the density is under 0.001 electrons per bohr³."]}, "run_times": {"this_property": ["Our DFT code, r²SCAN+rVV10 single point with Bader charges (70 atoms, 72 k-points): 60 s on 16 vCPUs (Intel Xeon)."]}}